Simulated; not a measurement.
{"formula": "Hf2V4Ge3C3", "space_group": "C2/c", "property": "electric field gradients and quadrupole couplings", "method": {"name": "r²SCAN", "program": "dft", "known_error": "In our tests on 74 crystals, 83 quadrupole couplings of various elements lay typically 10% from the measured ones, and within 25% four times in five, though small ones can be far off."}, "notes": ["The gradients are for atoms at rest. Vzz is the tensor's principal value of largest size. A coupling is the size of eQVzz/h, for the isotope's tabulated quadrupole moment Q (Stone, IAEA, INDC(NDS)-0833, 2021). A site's number counts its element's sites in the structure's order.", "Spin–orbit coupling is left out, which can move the gradients at and beside Hf. In our tests it moved some heavy elements' by next to nothing, and Bi's in Bi₂Se₃ by over half."], "caution": "Some of these results are doubtful; see the notes after them.", "structure": {"cell": {"a": 9.245, "b": 5.349, "c": 12.975, "beta": 104.03}, "sites": [["Hf", "8f", 0.0452, 0.0811, 0.8942], ["V", "8f", 0.1118, 0.4132, 0.0813], ["V", "8f", 0.2237, 0.4199, 0.4185], ["Ge", "4e", 0, 0.5161, 0.25], ["Ge", "8f", 0.2005, 0.1158, 0.2515], ["C", "4c", 0.25, 0.25, 0], ["C", "8f", 0.0853, 0.2557, 0.4997]], "relaxed_in": "r²SCAN", "starting_structure": "a calculated one from the Open Quantum Materials Database"}, "values": {"sites": {"Hf": {"Vzz_1e21_V_per_m2": -6.59, "asymmetry": 0.43, "isotope": "177Hf", "quadrupole_coupling_size_MHz": 537, "highest_NQR_line_MHz": 113}, "V1": {"Vzz_1e21_V_per_m2": -1.33, "asymmetry": 0.98, "isotope": "51V", "quadrupole_coupling_size_MHz": 1.67, "highest_NQR_line_MHz": 0.322}, "V2": {"Vzz_1e21_V_per_m2": -1.46, "asymmetry": 0.69, "Vzz_axis": "at 20° to its shortest bond (to C)", "isotope": "51V", "quadrupole_coupling_size_MHz": 1.84, "highest_NQR_line_MHz": 0.374}, "Ge1": {"Vzz_1e21_V_per_m2": -16.8, "asymmetry": 0.17, "isotope": "73Ge", "quadrupole_coupling_size_MHz": 79.5, "highest_NQR_line_MHz": 13.2}, "Ge2": {"Vzz_1e21_V_per_m2": -16.3, "asymmetry": 0.21, "isotope": "73Ge", "quadrupole_coupling_size_MHz": 77.0, "highest_NQR_line_MHz": 12.8}, "C1": {"Vzz_1e21_V_per_m2": 0.5, "asymmetry": 0.42}, "C2": {"Vzz_1e21_V_per_m2": 0.29, "asymmetry": 0.49}}}, "ground_state": {"method": "r²SCAN", "program": "dft", "energy_above_hull_meV_per_atom": 33, "magnetic_order": "none"}, "notes_on_the_results": {"notes": ["By Löwdin's projections, V1's d orbitals hold 3.89 electrons, and dxy + dx²−y² − (dxz + dyz)/2 − dz² is −0.07, with z along the axis of Vzz; V2's d orbitals hold 3.90 electrons, and dxy + dx²−y² − (dxz + dyz)/2 − dz² is −0.07, with z along the axis of Vzz. These counts move charge from anions to cations, so they compare only between sites with like neighbours, and to about 0.03 electron. A positive imbalance makes Vzz more positive, but uneven p orbitals, which aren't counted, often outweigh it.", "At Hf, Ge1, Ge2, C1 and C2, a coarser mesh of k-points may change the gradient by up to a quarter, or by 0.04 × 10²¹ V/m² where it is small.", "Where the asymmetry is near 1, Vzz's sign and axis say little."]}, "run_times": {"this_property": ["r²SCAN single point with electric field gradients, 2 runs (24 atoms): 56 s (288 k-points) and 1.7 min (676 k-points) on 16 vCPUs (Intel Xeon).", "r²SCAN single point (24 atoms, 288 k-points): 73 s on 16 vCPUs (Intel Xeon).", "Together these used 62 vCPU-minutes."]}}